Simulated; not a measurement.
{"material": "amorphous Sb₄₆Te₅₄", "nominal_atomic_percent": {"Sb": 46.0, "Te": 54.0}, "how_its_cells_were_made": "A learned potential (a NEP) cooled 6 melts of about 100 atoms (starting temperature 1200 K) at 0.7 to 6.3 K/ps, under 0.3 GPa, and another, PET-MAD, annealed them. VASP, in r²SCAN+rVV10 without spin, then relaxed each glass's atoms and volume at 0 K. The melts were cooled under a load, which was chosen to bring six trial glasses near their measured densities. So fast a quench leaves more disorder than a real glass has, and the composition may really crystallise or unmix.", "cell": "Number 3 of 6. One cell's values scatter about the glass's.", "atoms_in_the_cell": {"Sb": 46, "Te": 54}, "structure": {"method": "A learned potential's quench, last relaxed in r²SCAN+rVV10 by our DFT code.", "cubic_cell_side_angstrom": 15.22, "positions_angstrom": {"Sb": [[9.2, 1.26, 4.55], [8.38, 9.34, 13.3], [11.9, 4.53, 1.82], [2.74, 10.99, 7.94], [11.82, 1.98, 8.28], [0.19, 12.07, 12.23], [3.0, 2.82, 6.46], [4.28, 7.6, 11.06], [2.51, 9.63, 12.03], [8.23, 5.9, 0.49], [13.26, 8.6, 6.15], [4.74, 8.36, 6.7], [14.9, 14.07, 0.83], [13.88, 11.38, 1.54], [15.16, 4.03, 14.8], [5.78, 2.47, 2.54], [3.63, 7.09, 4.25], [1.17, 13.41, 8.14], [4.89, 11.41, 1.88], [3.57, 14.81, 7.27], [3.64, 3.34, 12.88], [7.26, 2.12, 13.45], [11.4, 9.82, 10.51], [4.2, 11.5, 10.39], [10.85, 12.16, 1.28], [0.3, 4.9, 10.76], [10.96, 11.87, 5.46], [2.02, 12.82, 14.91], [7.47, 14.87, 9.9], [11.39, 13.36, 8.49], [10.09, 13.61, 12.57], [8.49, 6.99, 6.86], [8.63, 5.63, 4.29], [1.3, 8.79, 0.24], [11.15, 5.95, 12.34], [5.89, 3.3, 6.68], [5.87, 4.8, 4.26], [15.03, 7.56, 2.4], [0.31, 1.05, 11.86], [7.9, 0.16, 0.43], [12.3, 5.88, 8.46], [1.81, 11.03, 1.98], [3.75, 14.24, 4.37], [5.4, 1.72, 9.79], [4.47, 7.7, 0.05], [0.33, 3.75, 3.76]], "Te": [[11.08, 10.89, 13.34], [5.19, 0.29, 12.28], [8.81, 2.56, 2.06], [0.15, 0.71, 5.34], [10.65, 14.93, 15.13], [11.29, 13.92, 3.39], [13.71, 11.24, 5.32], [2.04, 13.97, 10.8], [7.3, 9.28, 5.77], [13.84, 11.57, 9.84], [9.58, 3.63, 6.05], [0.75, 9.25, 9.02], [13.08, 5.18, 4.36], [10.07, 8.03, 15.16], [1.96, 5.73, 13.09], [14.18, 3.73, 8.12], [0.97, 13.49, 4.01], [9.18, 7.71, 11.04], [13.58, 3.39, 12.38], [14.13, 9.94, 14.3], [6.14, 9.43, 9.9], [6.44, 0.76, 5.12], [13.63, 2.32, 1.49], [12.71, 0.28, 6.08], [5.13, 11.75, 4.64], [1.4, 8.95, 4.51], [5.92, 6.09, 7.95], [6.63, 6.86, 13.58], [1.74, 5.36, 5.9], [7.84, 11.48, 0.73], [10.44, 4.36, 10.0], [2.19, 2.71, 10.22], [9.95, 10.15, 3.41], [9.34, 11.92, 9.93], [5.72, 13.16, 8.06], [2.52, 6.95, 8.92], [13.71, 14.09, 13.41], [9.67, 4.07, 14.09], [1.64, 5.45, 1.88], [9.34, 15.22, 7.66], [13.29, 6.27, 0.03], [4.94, 4.24, 0.32], [10.94, 9.36, 7.52], [5.9, 8.37, 2.38], [4.58, 10.27, 13.93], [9.32, 1.27, 11.71], [6.25, 4.06, 11.01], [2.94, 2.08, 3.67], [7.4, 13.09, 13.66], [11.67, 7.86, 3.85], [1.76, 1.47, 14.29], [4.22, 14.15, 0.88], [13.47, 7.32, 10.63], [12.55, 0.06, 10.27]]}}, "density": {"method": "The volume that VASP's r²SCAN+rVV10 gave after the learned potential's quench.", "known_error": "It was about 4% under the measured density in 32 chalcogenide glasses and films.", "g_per_cm3": 5.88}, "thermal_conductivity": {"method": "Calculated by the harmonic theory of Allen and Feldman, in r²SCAN+rVV10 without spin, by our plane-wave PAW DFT code. That relaxed the cell's atoms again at its volume, to 0.003 eV/Å, and found its force constants by perturbation theory, at 300 eV and Γ. They were interpolated to 4×4×4 wavevectors. The long-ranged forces of the Born charges are left out in this cell, where the filled and empty levels at that k-point, which may be a defect's, lie within 0.5 eV, and the levels there are smeared by 0.05 eV. A mode's diffusivity sums its couplings to the others by the heat flux, and we gave that sum's delta function a Gaussian's standard deviation of 0.27 meV, which is four spacings of the lower half of the modes. The modes have Bose–Einstein statistics, and the structure is frozen at every temperature. Anharmonicity, the long free paths of sound waves, any electrons' heat and a film's interfaces are left out.", "known_error": "It usually reads low, and it failed its check on changes. For about 35 chalcogenide glasses and films at room temperature, it gave a median of about 0.75 of the measured value, and 0.6 to 1.15 for eight in ten. Most bulk selenides read about 0.7, as did Ge₂Sb₂Te₅, the best-measured film, while one laboratory's films and two Te-rich glasses mostly read high. It followed the changes among bulk Ge–Ga–Se glasses, but among like tellurides it did worse than assuming none. Other temperatures are unchecked, and many such glasses soften or crystallise below 600 K.", "at_300_k_w_per_m_k": 0.159, "along_x_y_and_z_at_300_k_w_per_m_k": [0.164, 0.168, 0.145], "by_temperature_w_per_m_k": {"100 K": 0.148, "150 K": 0.155, "200 K": 0.157, "250 K": 0.158, "300 K": 0.159, "400 K": 0.159, "500 K": 0.16, "600 K": 0.16}}, "notes_on_the_results": {"remarks": ["4 of the 6 melts showed Bragg peaks at first, and ended amorphous only when cooled again, faster."]}, "run_times": ["r²SCAN+rVV10 relaxation, perturbation theory and Allen–Feldman sums in our DFT code (100 atoms): 3,184 s on 16 vCPUs (AMD EPYC)."]}